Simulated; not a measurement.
{"formula": "Ti3SnB", "space_group": "Pm-3m", "property": "Bader charges", "method": {"name": "r²SCAN, with Bader's analysis of the density", "program": "our DFT code", "known_error": "In our tests on over 100 crystals, our DFT code's and VASP's mean charges of an element differed by 0.01 e in the median, and by about 0.3 e at most, in perchlorates, where our DFT code's match a calculation with all the electrons."}, "notes": ["A Bader charge is not an oxidation state: in a salt it's usually smaller, and in an alloy it also counts how the atoms share the space.", "Our own script averages the atoms' charges, and gives any maximum of the density on a bond between two like atoms of a non-metal or metalloid to those atoms.", "Electrons between the atoms, as in an electride, count as an atom's unless the density has a maximum there.", "The values leave out spin–orbit coupling."], "structure": {"cell": {"a": 4.304}, "sites": [["Ti", "3c", 0, 0.5, 0.5], ["Sn", "1a", 0, 0, 0], ["B", "1b", 0.5, 0.5, 0.5]], "relaxed_in": "r²SCAN", "starting_structure": "a calculated one from the Alexandria database"}, "values": {"mean_charges_e": {"Ti": 1.26, "Sn": -1.52, "B": -2.27}, "mean_basin_volumes_Å3": {"Ti": 11.3, "Sn": 30.4, "B": 15.6}}, "ground_state": {"method": "r²SCAN", "program": "our DFT code", "energy_above_hull_meV_per_atom": 60, "magnetic_order": "none"}, "run_times": {"this_property": ["Our DFT code, r²SCAN single point with Bader charges (5 atoms, 1,024 k-points): 9 s on 4 vCPUs (Intel Xeon)."]}}